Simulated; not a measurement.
{"formula": "Ba4SrU3O12", "space_group": "C2", "property": "Bader charges", "method": {"name": "r²SCAN+U (U = 1 eV on uranium), with Bader's analysis of the density", "program": "our DFT code", "known_error": "In our tests on over 100 crystals, our DFT code's and VASP's mean charges of an element differed by 0.01 e in the median, and by about 0.3 e at most, in perchlorates, where our DFT code's match a calculation with all the electrons."}, "notes": ["Sites are numbered by element in the order of the structure's list, and are given only where an element's atoms differ by 0.05 e or more.", "A Bader charge is not an oxidation state: in a salt it's usually smaller, and in an alloy it also counts how the atoms share the space.", "Our own script averages the atoms' charges, and gives any maximum of the density on a bond between two like atoms of a non-metal or metalloid to those atoms.", "The values leave out spin–orbit coupling.", "The remaining notes are on the crystal's structure and ground state.", "The ground state's moments on uranium are the spins alone, without the orbital moments that spin–orbit coupling brings. The real moments on uranium, and their order, may be quite different, or they may vanish.", "In our tests on UO₂, CeO₂ and CeF₃, the gap in r²SCAN+U was about 1 to 3 eV too narrow (against the measured gaps in Chen and Kaltsoyannis, J. Phys. Chem. C 126, 11426, 2022; Lukens et al., Chemical Science, 2023; and Itoh et al., Journal of Luminescence, 2009).", "With spin–orbit coupling a gap in r²SCAN+U is usually too narrow, so it needn't be nearer the real one than the gap without.", "r²SCAN+U can choose the wrong magnetic order, or give one to a crystal that really has none.", "With a U, an order of the f orbitals can distort a crystal far more than it really does."], "caution": "The crystal's structure or ground state is in some doubt; see the notes after the results.", "values": {"mean_charges_e": {"Ba": 1.59, "Sr": 1.59, "U": 2.67, "O": -1.33}, "charges_of_unlike_sites_e": {"U1": 2.51, "U2": 2.75, "O1": -1.33, "O2": -1.33, "O3": -1.31, "O4": -1.31, "O5": -1.34, "O6": -1.34, "O7": -1.36}, "mean_basin_volumes_Å3": {"Ba": 24.8, "Sr": 15.8, "U": 15.8, "O": 15.5}}, "structure": {"cell": {"a": 8.794, "b": 12.624, "c": 7.665, "beta": 124.94}, "sites": [["Ba", "2a", 0, 0, 0], ["Ba", "2a", 0, 0.4988, 0], ["Ba", "4c", 0.2463, 0.2377, 0.4882], ["Sr", "2b", 0, 0.4958, 0.5], ["U", "2b", 0, 0.9995, 0.5], ["U", "4c", 0.249, 0.7501, 0.9998], ["O", "2a", 0, 0.2105, 0], ["O", "2a", 0, 0.7895, 0], ["O", "4c", 0.0896, 0.3618, 0.7701], ["O", "4c", 0.0935, 0.638, 0.7662], ["O", "4c", 0.1717, 0.1311, 0.7554], ["O", "4c", 0.1739, 0.8697, 0.7569], ["O", "4c", 0.1932, 0.0145, 0.4217]], "relaxed_in": "r²SCAN+U (U = 1 eV on uranium)", "starting_structure": "a calculated one from the Alexandria database"}, "ground_state": {"method": "r²SCAN+U", "program": "our DFT code", "energy_above_hull_meV_per_atom": 0, "magnetic_order": "ferromagnetic", "kind_of_order_is_decided_in_this_method": false}, "notes_on_the_results": {"notes": ["The remaining notes are on the crystal's structure and ground state.", "The crystal's relaxation began in space group Im-3m with 20 atoms in the primitive cell, and didn't keep that symmetry.", "The magnetic order is undecided, since the lowest states are too close to rank with confidence.", "The gap depends on the order: in r²SCAN+U and on the same k-points, another state, with opposed spins and no net moment, has a gap that is 0.24 eV wider."]}, "run_times": {"this_property": ["Our DFT code, r²SCAN+U single point with Bader charges (40 atoms, 63 k-points, spin-polarised): 4.4 min on 16 vCPUs (AMD EPYC)."]}}